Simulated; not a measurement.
{"formula": "V2RhPd2Pt", "space_group": "Pmc2_1", "property": "magnetic ground state among collinear orders", "method": {"name": "r²SCAN", "program": "dft", "known_error": "On metals of V to Ni other than oxides and halides in our tests, it told rightly whether a magnet has a net moment or is an antiferromagnet in 82 of 96, made strong magnets' net moments 14% too large on average, and gave moments to 13 of 22 that have no magnetic order. Its competing phases and elements may have used any of our builds. Put on one zero, their energies agreed within 0.13 meV per atom in nine of ten, but about one magnetic run in fifty ended in another state."}, "notes": ["The moments are spins alone, and a site's is that within a sphere whose radius is about 0.4 of its atom's shortest bond.", "A label such as V1 counts that element's sites, in the structure's order.", "The values with spin–orbit coupling rest on a further run, with no atom moved and the spins started along c. All the others leave it out.", "Plain r²SCAN's moments in the antiferromagnetic metals that we tested were about right where the measured ones are large, but 1 to 2 μB too high where those are about 2 μB or less. Plain r²SCAN also gives moments, small or large, to many metals that have no magnetic order.", "r²SCAN's large moments on V made several metals' volumes over 5% too large in our tests."], "caution": "Some of these results are doubtful; see the notes after them.", "structure": {"cell": {"a": 3.86, "b": 8.188, "c": 5.443}, "sites": [["V", "2a", 0, 0.1661, 0], ["V", "2b", 0.5, 0.3482, 0.275], ["Rh", "2a", 0, 0.4845, 0.0274], ["Pd", "2a", 0, 0.1706, 0.5001], ["Pd", "2b", 0.5, 0.0107, 0.2477], ["Pt", "2b", 0.5, 0.3314, 0.7717]], "relaxed_in": "r²SCAN", "starting_structure": "a calculated one from the Alexandria database"}, "values": {"magnetic_order": "antiferromagnetic", "kind_of_order_is_decided_in_this_method": true, "net_moment_μB_per_formula_unit": 0.0, "site_moments_μB": {"V1": [1.64, -1.64], "V2": [1.4, -1.4]}, "with_spin_orbit": {"sizes_of_spin_moments_μB": {"V": {"from": 1.37, "to": 1.63}}}, "without_it_on_the_same_k_points": {"sizes_of_spin_moments_μB": {"V": {"from": 1.39, "to": 1.64}}}, "list_of_orders": [{"order": "spins opposed in none of the V1–V2 pairs at 2.83 Å, none of the V2–V2 pairs at 3.69 Å, all of the V1–V1 pairs at 3.84 Å and none at 6.08 Å", "energy_meV_per_magnetic_atom": -23}, {"order": "the ground state's order (spins opposed in half of the V1–V2 pairs at 2.83 Å, all of the V2–V2 pairs at 3.69 Å, all of the V1–V1 pairs at 3.84 Å and all at 6.08 Å)", "energy_meV_per_magnetic_atom": -21}, {"order": "spins opposed in none of the V1–V2 pairs at 2.83 Å, all of the V2–V2 pairs at 3.69 Å, all of the V1–V1 pairs at 3.84 Å and all at 6.08 Å", "energy_meV_per_magnetic_atom": -15.9}, {"order": "parallel spins", "energy_meV_per_magnetic_atom": 0}, {"order": "spins opposed in all of the V1–V2 pairs at 2.83 Å, none of the V2–V2 pairs at 3.69 Å, none of the V1–V1 pairs at 3.84 Å and none at 6.08 Å", "energy_meV_per_magnetic_atom": 24}]}, "ground_state": {"method": "r²SCAN", "program": "dft", "energy_above_hull_meV_per_atom": 51}, "notes_on_the_results": {"notes": ["By their coarse meshes of k-points, the list's energies can be several meV off.", "Spins are opposed in half of the V1–V2 pairs at 2.86 Å and in all of the V2–V2 pairs at 3.69 Å. The spins form alternating (102) layers, 2.2 Å apart.", "This is the lowest state found from 20 collinear starts. The list's distances and energies, per V, are from rougher runs with fewer k-points, on the structure relaxed from parallel spins. With the two compared states relaxed and with the full k-points, this state lies 25 meV per V below parallel spins. The order that is lowest in the list ends 1.2 meV per V above this one. The list leaves out further states, from −13.6 up.", "In its magnetic order, a distortion shifts atoms by up to 0.01 Å, which is averaged out in the structure that is given."]}}